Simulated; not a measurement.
{"formula": "Ti2AlN", "space_group": "P6_3/mmc", "property": "sound speeds, the Debye temperature, and rough estimates of the thermal conductivity", "method": {"name": "Christoffel's equation for sound, starting from the crystal as relaxed in rev-vdW-DF2", "program": "VASP 6.6.1", "run_in": "rev-vdW-DF2", "by_quantity": ["Debye temperature, longitudinal speed of sound, transverse speed of sound: rev-vdW-DF2, from the elastic constants"], "in_general": "The elastic constants, from strained cells in the ground state's own method, give the speeds and the Debye temperature. Cahill's model gives the conductivity of a glass, and Slack's formula a rough one for the crystal, with no scattering calculated and the anharmonicity guessed from Poisson's ratio. In our test on 51 measured crystals, with r²SCAN's elastic constants, Slack's was typically off by a factor of 2.6, either way. The ground state's own program gives the stresses. Our own scripts fit the elastic constants to them, and apply the published formulas."}, "structure": {"cell": {"a": 2.98, "c": 13.578}, "sites": [["Ti", "4f", "1/3", "2/3", 0.5854], ["Al", "2c", "1/3", "2/3", 0.25], ["N", "2a", 0, 0, 0]], "relaxed_in": "rev-vdW-DF2", "starting_structure": "a calculated one from the Materials Project"}, "values": {"longitudinal_sound_speed_of_a_polycrystal_in_km/s": 8.59, "shear_sound_speed_of_a_polycrystal_in_km/s": 5.26, "Debye_mean_of_the_sound_speeds_in_km/s": 5.81, "highest_sound_speed_in_any_direction_in_km/s": 8.71, "lowest_sound_speed_in_any_direction_in_km/s": 4.92, "acoustic_impedance_of_a_polycrystal_in_MRayl": 37.3, "Debye_temperature_from_the_elastic_constants_in_K": 734, "least_lattice_thermal_conductivity_at_300_K_by_Cahill's_model_in_W/(m_K)": 1.41, "lattice_thermal_conductivity_at_300_K_by_Slack's_formula_in_W/(m_K)": null}, "notes_on_the_results": {"notes": ["Sound, from the elastic constants by VASP's rev-vdW-DF2: in a polycrystal 8.59 km/s lengthwise and 5.26 in shear, from a bulk modulus of 160 GPa, a shear modulus of 121 GPa and a density of 4.35 g/cm³. Its acoustic impedance is 37.3 MRayl.", "The three waves' speeds in km/s are 8.54, 5.46 and 5.33 along a; 8.19, 5.46 and 5.46 along c. Over all directions they range from 4.92 to 8.71.", "Debye temperature: 734 K, from a mean speed of 5.81 km/s, which is over the single crystal's directions and weights the slowest waves most.", "Cahill's model gives 1.41 W/(m K) at 300 K for the conductivity that its lattice would have as a glass, which is roughly the least that it could have.", "In rev-vdW-DF2 it is a metal, whose electrons carry and scatter heat, so Slack's estimate is left out."]}, "run_times": {"this_calculation": ["The learned potential PET-OMat, finite-difference Hessian to precondition DFT's relaxation, 4 runs (8 atoms): 10 to 11 s each on 4 vCPUs (AMD EPYC), summing to 42 s.", "VASP, rev-vdW-DF2 relaxation in a fixed cell for the elastic constants, 4 runs (8 atoms, 2,645 k-points, 3 steps): 5.3 to 25 min each on 16 vCPUs, summing to 58 min.", "Together these used 15 vCPU-hours."]}}